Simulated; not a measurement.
{"formula": "Cu2HgSiSe2S2", "space_group": "C2", "property": "surface energy and band edges", "of": {"face": "(1 0 0)", "termination": "half a plane of Cu, with Se at 1.21 Å beneath it as cut"}, "method": {"name": "r²SCAN on a slab, with HSE06 for the band edges that are marked so", "program": "dft", "known_error": "In our tests on ten faces, ionisation energies were on average 0.4 eV off in HSE06 and 0.8 in r²SCAN, and up to 1.1 and 1.7 too low (MgO), and seven faces' affinities 0.3 and 0.4 eV off on average, and up to 0.9 and 1.2; the surface energy is untested."}, "notes": ["The cut leaves half of one plane on each side, and a face that ends in a whole plane can have very different values.", "The cut breaks 6.4 Cu–S (2.28 Å) and 6.4 Cu–Se (2.44 Å) bonds per nm², for the two new faces together.", "The slab is bare and stoichiometric. A learned potential (PET-OMat) chose its cut and starting positions, from which r²SCAN relaxed it, with its middle held. A reconstruction may have been missed.", "The values leave out spin–orbit coupling.", "The remaining notes are on the crystal's structure and ground state.", "r²SCAN puts Cu's and Ag's filled d levels too high, so such a compound's gap is typically 0.6 to 1.1 eV too narrow, and can close."], "caution": "Some of these results are doubtful; see the notes after them.", "structure": {"cell": {"a": 11.9, "b": 5.605, "c": 5.613, "beta": 117.3}, "sites": [["Cu", "4c", 0.2502, 0, 0.2799], ["Hg", "2a", 0, 0.506, 0], ["Si", "2b", 0, 0.0208, 0.5], ["Se", "4c", 0.1362, 0.79, 0.8533], ["S", "4c", 0.1277, 0.2273, 0.4072]], "relaxed_in": "r²SCAN", "starting_structure": "a calculated one from the Open Quantum Materials Database", "slab": {"atoms": 32, "thickness_A": 21.1, "surface_cell": {"a": 5.61, "b": 5.61, "gamma": 90.0}}}, "values": {"surface_energy_J_per_m2": 0.31, "ionisation_energy_eV": 4.82, "electron_affinity_eV": 4.38, "ionisation_energy_hse06_eV": 5.33, "electron_affinity_hse06_eV": 4.13, "gap_at_face_eV": 0.44, "tensile_surface_stress_averaged_over_directions_N_per_m": 0.1, "outer_atoms_move_out_from_slab_middle_A": {"Cu": -1.11}}, "ground_state": {"method": "r²SCAN", "program": "dft", "energy_above_hull_meV_per_atom": 21, "magnetic_order": "none"}, "notes_on_the_results": {"notes": ["Relaxing moves Cu atoms by up to 1.1 Å, so the values are of a face that has rearranged, and may no longer end as it was cut."]}, "run_times": {"this_property": ["The learned potential PET-OMat, first guess at the structure, which DFT may not use (8 atoms): 11 s on 4 vCPUs (AMD EPYC).", "The learned potential PET-OMat, screening and relaxations of candidate slabs, 3 runs (at most 128 atoms): from 58 s (1 face) to 5.6 min (15 faces) on 16 vCPUs, summing to 7.5 min.", "r²SCAN relaxation in a fixed cell (24 atoms, 16 k-points, cell with vacuum, 5 steps): 88 s on 4 vCPUs (Intel Xeon 6975P-C).", "r²SCAN relaxation in a fixed cell, 7 runs (cell with vacuum): from 33 s (32 atoms, 16 k-points, 5 steps) to 3.2 min (80 atoms, 12 k-points, 6 steps) on 16 vCPUs, summing to 13 min.", "r²SCAN single point, 8 runs: from 16 s (8 atoms, 175 k-points) to 2.0 min (16 atoms, 105 k-points) on 4 vCPUs, summing to 6.3 min.", "r²SCAN single point, 20 runs: from 15 s (32 atoms, 25 k-points, cell with vacuum) to 6.3 min (80 atoms, 54 k-points, cell with vacuum) on 16 vCPUs, summing to 34 min.", "r²SCAN single point (48 atoms, 15 k-points, cell with vacuum): 4 s on one H100 GPU.", "r²SCAN single point with band energies, 4 runs (cell with vacuum): from 59 s (32 atoms, 25 k-points, bands at 28 k-points) to 4.0 min (80 atoms, 15 k-points, bands at 17 k-points) on 16 vCPUs (AMD EPYC), summing to 11 min.", "r²SCAN single point with band energies (8 atoms, 5×5×5 k-mesh, bands at 1 k-point): 17 s on 4 vCPUs (AMD EPYC).", "HSE06 single point with band energies (8 atoms, 5×5×5 k-mesh, bands at 5 k-points): 44 s on 16 vCPUs (AMD EPYC).", "HSE06 single point, 3 runs (cell with vacuum): from 68 s (24 atoms, 9 k-points) to 2.9 min (48 atoms, 6 k-points) on 16 vCPUs (AMD EPYC), summing to 6.8 min.", "Together these used 20 vCPU-hours and 4 s of an H100.", "These runs were for 6 cuts of its faces together."]}}